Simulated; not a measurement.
{"formula": "Cs(O2)4", "space_group": "C2/m", "property": "orbital make-up of the electronic states", "method": {"name": "r²SCAN, with Löwdin's projections of the states", "program": "our DFT code", "known_error": "In our tests on 61 crystals, our DFT code and VASP agreed within 0.05 eV on a centre and 1 point on a share nine times in ten, but another choice of orbitals often changes a share by 10 to 60% of itself, and typically moves a centre by 0.1 eV, or by 0.3 for an early metal's d and 0.7 for a metal's p."}, "notes": ["Our DFT code projects the states on free atoms' orbitals, made orthogonal by Löwdin's method, and our own script averages over energy, so counts and shares are approximate.", "A shell's centre is the mean energy of the middle 80% of its filled states, over all its element's atoms, and its marks are the means around their 10% and 90% points. Its count includes its share of the bonds, so a formally empty shell has one too.", "What a shell has below the lowest energy that is counted, as in the 2s bands of N, O and F, is left out, so its count can be short.", "Energies are from the Fermi level, and states are counted down to −12 eV, or −17 for Cs 5p. A shell may have gaps between its marks, so its centre is a mean and needn't be a level. Weight in a distant band can pull a mark far out, and the centre too.", "Densities of states are of both spins, and are converged to about 5%, except beside narrow peaks and in dips. Those at the Fermi level are averaged over about 0.1 eV, so beside a steep edge they take in its tail.", "The empty d shell of Cs isn't projected on, though those of Ca, Sr and Ba are. So the other atoms' figures take in part of that weight, and can read up to about a fifth higher than they would beside one of those three.", "The rest of the states lies in shells that aren't named, such as most elements' outer s, or in no orbital, as between the atoms. Most metals' empty p shells aren't projected on, so their neighbours' counts and shares take in part of that weight.", "These states are calculated without spin–orbit coupling, which would split Cs 5p.", "The remaining notes are on the crystal's structure and ground state.", "r²SCAN can give a metal moments that are too large, or that the real one lacks, and can choose the wrong order."], "caution": "The crystal's structure or ground state is in some doubt; see the notes after the results.", "values": {"filled_shells": {"Cs 5p": {"electrons_per_atom": 6.0, "centre_eV": -8.57, "lower_mark_eV": -9.4, "upper_mark_eV": -7.7}, "O 2p": {"electrons_per_atom": 3.9, "centre_eV": -6.39, "lower_mark_eV": -9.2, "upper_mark_eV": -2.0}}, "states_at_the_fermi_level_per_eV_per_atom": 0.46, "mean_states_per_eV_per_atom_in_ranges_from_the_fermi_level": {"−1.5 to 0 eV": 0.074, "−0.3 to 0 eV": 0.37, "0 to 0.3 eV": 0.37, "0 to 1.5 eV": 0.52}, "shares_at_the_fermi_level_percent": {"O 2p": 98, "the rest": 2}, "states_at_the_fermi_level_per_eV_per_atom_of_its_element": {"O 2p": 0.5}}, "structure": {"cell": {"a": 8.828, "b": 6.912, "c": 5.983, "beta": 124.32}, "sites": [["Cs", "2a", 0, 0, 0], ["O", "8j", 0.046, 0.4112, 0.7703], ["O", "8j", 0.2021, 0.0896, 0.662]], "relaxed_in": "r²SCAN", "starting_structure": "a guess, made by putting other elements into another crystal's structure, and relaxing or resizing it with learned potentials"}, "ground_state": {"method": "r²SCAN", "program": "our DFT code", "energy_above_hull_meV_per_atom": 0, "magnetic_order": "antiferromagnetic", "kind_of_order_is_decided_in_this_method": false}, "notes_on_the_results": {"notes": ["Within 1.5 eV of the Fermi level the density of states, per eV and atom and averaged over about 0.1 eV, is highest (1.16) at +0.75 eV. It stays above half of that from +0.53 to +1.13 eV. Unaveraged, it is under 0.002, as in a gap or a very light band, from about −1.63 to −0.28 eV.", "The remaining notes are on the crystal's structure and ground state.", "The crystal's relaxation began in space group C2 with 9 atoms in the primitive cell, and ended within 0.03 Å of the higher symmetry of space group C2/m.", "The magnetic order is undecided, since the lowest states are too close to rank with confidence.", "The crystal's O₂ or O₃ groups have unpaired electrons, which r²SCAN spreads into a band. The superoxides of K, Rb and Cs are really insulators (Kováčik et al., 2012, arXiv:1206.1423), and this crystal may well be one too."]}, "run_times": {"this_property": ["Our DFT code, r²SCAN single point with density of states (18 atoms, 150 k-points, 990-point k-mesh for the density of states, spin-polarised): 7.4 min on 16 vCPUs (Intel Xeon)."]}}